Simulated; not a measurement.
{"formula": "RbCaFe2I8", "space_group": "P1", "property": "orbital make-up of the electronic states", "method": {"name": "r²SCAN+U+rVV10 (U = 2.5 eV on Fe), with Löwdin's projections of the states", "program": "our DFT code", "known_error": "In our tests on eleven compounds of Cr to Ni, VASP's U, which acts on other orbitals than our DFT code's, gave the d states 1 to 9 points more of the valence edge, in one made the lowest empty state another band's, and moved the d states' centre up by up to 0.4 eV and the anion's p down by up to 0.6 in the five where those were compared, while another choice of orbitals often changes a share by 10 to 60% of itself."}, "notes": ["Our DFT code projects the states on free atoms' orbitals, made orthogonal by Löwdin's method, and our own script averages over energy, so counts and shares are approximate.", "A shell's centre is the mean energy of the middle 80% of its filled states, over all its element's atoms, and its marks are the means around their 10% and 90% points. Its count includes its share of the bonds, so a formally empty shell has one too.", "Energies are from the valence-band top, and states are counted down to −12 eV, or −17 for Rb 4p and I 5p. A shell may have gaps between its marks, so its centre is a mean and needn't be a level. Weight in a distant band can pull a mark far out, and the centre too.", "The U lowers the filled states of the shell that it acts on and raises the empty ones, so these figures depend on its size.", "The shares of the highest filled and the lowest empty state are means over any states that are degenerate with them. Those within 0.3 eV can differ, since a flatter band nearby can outweigh that state.", "The rest of the states lies in shells that aren't named, such as most elements' outer s, or in no orbital, as between the atoms. Most metals' empty p shells aren't projected on, so their neighbours' counts and shares take in part of that weight.", "The empty d shell of Ca is projected on for the shares, and not for the counts.", "The d shell of Ca is wide enough to take in part of the neighbours' states, so its weight in the filled states can be too high.", "These states are calculated without spin–orbit coupling, which would split I 5p and Rb 4p.", "The remaining notes are on the crystal's structure and ground state.", "In our tests on five chlorides and bromides, the gap in r²SCAN with a U was up to 1.5 eV too narrow.", "With spin–orbit coupling a gap in r²SCAN+U+rVV10 is usually too narrow, so it needn't be nearer the real one than the gap without.", "r²SCAN+U+rVV10 can choose the wrong magnetic order, or give one to a crystal that really has none.", "With a U, an order of the d orbitals can distort a crystal far more than it really does."], "caution": "The crystal's structure or ground state is in some doubt; see the notes after the results.", "values": {"filled_shells": {"Rb 4p": {"electrons_per_atom": 6.0, "centre_eV": -10.64, "lower_mark_eV": -10.7, "upper_mark_eV": -10.6}, "Fe 3d": {"electrons_per_atom": 6.2, "centre_eV": -4.87, "lower_mark_eV": -6.8, "upper_mark_eV": -1.2}, "I 5p": {"electrons_per_atom": 5.5, "centre_eV": -1.79, "lower_mark_eV": -3.4, "upper_mark_eV": -0.6}}, "shares_within_0.3_eV_of_the_valence_band_top_percent": {"I 5p": 59, "Fe 3d": 39, "Ca 3d": 1, "the rest": 2}, "shares_within_0.3_eV_of_the_conduction_band_bottom_percent": {"Fe 3d": 67, "I 5p": 29, "Ca 3d": 1, "the rest": 4}, "shares_of_the_highest_filled_state_percent": {"I 5p": 60, "Fe 3d": 38, "Ca 3d": 1, "the rest": 1}, "shares_of_the_lowest_empty_state_percent": {"Fe 3d": 70, "I 5p": 25, "Ca 3d": 1, "the rest": 4}}, "structure": {"cell": {"a": 7.32, "b": 7.355, "c": 10.516, "alpha": 90.29, "beta": 90.39, "gamma": 119.6}, "sites": [["Rb", "1a", 0, 0, 0], ["Ca", "1a", 0.9852, 0.9823, 0.5415], ["Fe", "1a", 0.3146, 0.6458, 0.279], ["Fe", "1a", 0.6565, 0.3197, 0.7866], ["I", "1a", 0.007, 0.3343, 0.706], ["I", "1a", 0.3134, 0.6429, 0.0393], ["I", "1a", 0.3194, 0.968, 0.7068], ["I", "1a", 0.3236, 0.3161, 0.3535], ["I", "1a", 0.6441, 0.3012, 0.0339], ["I", "1a", 0.6436, 0.9847, 0.3547], ["I", "1a", 0.6454, 0.6583, 0.711], ["I", "1a", 0.9749, 0.6391, 0.3515]], "relaxed_in": "r²SCAN+U+rVV10 (U = 2.5 eV on Fe)", "starting_structure": "a calculated one from the Alexandria database"}, "ground_state": {"method": "r²SCAN+U+rVV10", "program": "our DFT code", "energy_above_hull_meV_per_atom": 79, "magnetic_order": "antiferromagnetic"}, "notes_on_the_results": {"notes": ["The highest energy at which Rb 4p holds most of the states is −10.61 eV, and the next band begins 3.75 eV above that.", "The remaining notes are on the crystal's structure and ground state.", "The crystal's relaxation began in space group P-3 with 12 atoms in the primitive cell, and didn't keep that symmetry.", "The electrons with a U may settle in several states, and this is the lowest that a search found in this cell.", "The ground state's band edges weren't searched for again with spin–orbit coupling, so its gap with that may be too wide."]}, "run_times": {"this_property": ["Our DFT code, r²SCAN+U+rVV10 single point with density of states, 2 runs (24 atoms, 36 k-points, 240-point k-mesh for the density of states, spin-polarised): 15 to 16 min each on 16 vCPUs (Intel Xeon).", "Of these, the runs added for the analysis of the shells (methods run: r²SCAN+U+rVV10) used 4.4 vCPU-hours.", "Of these, the runs added for the analysis of the band edges (methods run: r²SCAN+U+rVV10) used 3.9 vCPU-hours.", "A calculation may also rest on runs that weren't added for it."]}}